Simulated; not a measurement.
{"formula": "Bi3GaS6", "space_group": "Cmc2_1", "property": "point defect", "of": {"defect": "N on S's site", "site": ["S", "8b", 0.1639, 0.2353, 0.7826]}, "method": {"name": "r²SCAN+rVV10 supercell at one k-point, searched from several starting structures in PBEsol, corrected for its size, and set against HSE06's band edges", "program": "VASP 6.6.1, with our DFT code for the band edges and the permittivity, and pydefect 0.10.1 for the correction", "known_error": "Twenty-four acceptors' levels were 0.26 eV from measured ones on average, and mostly too deep; formation energies were 0.5 eV off for Schottky and Frenkel pairs, nearly all in halides, and a like calculation of neutral oxygen vacancies was 0.8 eV off."}, "notes": ["Charges from +3 to −1 were calculated, in a supercell of 60 atoms whose images lie 10.9 Å apart. There, at one mean-value k-point, away from Γ, VASP relaxed 18 defect structures with PBEsol, and then, with r²SCAN+rVV10, the best at each charge that the defect held. A relaxation stops, often at its first step in the second functional, once it is predicted to gain under 4 meV more in the first or 8 meV in the second, and that gain is counted. One that runs out of steps may have up to 50 meV left. The size correction (after Kumagai and Oba) uses a static permittivity of 40 to 90 by axis. Of three sites it is on the one that is lowest at a charge of −1, by 0.31 and 0.61 eV in PBEsol. Its other charges were started only there, and on another site its levels may differ. Of the four sites that S has, only three were calculated.", "N₂ is taken as no richer than at 1000 K and 1 bar, and all else is at 0 K.", "The remaining notes are on the crystal's structure and ground state.", "Without spin–orbit coupling, the gap in r²SCAN+rVV10 of a compound of Pb, Bi or Po can be far wider than the real one, as it is in PbTe and Bi₂Te₃.", "With spin–orbit coupling a gap in r²SCAN+rVV10 is usually too narrow, so it needn't be nearer the real one than the gap without."], "caution": "Some of these results are doubtful; see the notes after them.", "structure": {"cell": {"a": 10.984, "b": 13.597, "c": 6.538}, "sites": [["Bi", "4a", 0, 0.1019, 0], ["Bi", "8b", 0.1861, 0.3959, 0.0706], ["Ga", "4a", 0, 0.3022, 0.6146], ["S", "4a", 0, 0.2798, 0.2744], ["S", "4a", 0, 0.4553, 0.7572], ["S", "8b", 0.1608, 0.028, 0.2877], ["S", "8b", 0.1639, 0.2353, 0.7826]], "relaxed_in": "r²SCAN+rVV10", "starting_structure": "a calculated one from the Alexandria database"}, "values": {"host_band_gap_eV": 2.14, "stable_charges": [3, 2, 1, -1], "transition_levels": [{"charges": "+3/+2", "above_valence_band_eV": 0.18, "below_conduction_band_eV": 1.96}, {"charges": "+2/+1", "above_valence_band_eV": 0.41, "below_conduction_band_eV": 1.73}, {"charges": "+1/-1", "above_valence_band_eV": 0.88, "below_conduction_band_eV": 1.26}], "formation_energy_with_fermi_level_at_valence_band_top_eV": {"+3": 1.44, "+2": 1.62, "+1": 2.03, "-1": 3.79}, "formation_energy_with_fermi_level_in_mid_gap_eV": 2.72, "growth_for_these_energies": {"favours_the_defect": "most", "chemical_potentials_from_elements_at_0_K_eV": {"N": -1.03, "S": -0.38}, "in_equilibrium_with": ["the phases into which the crystal would decompose, in its place", "N₂ gas at 1000 K and 1 bar", "solid Bi₂S₃ from the Materials Project", "solid Ga₂S₃ from the Materials Project", "solid BiGa₂S₄ from the Materials Project"]}, "unpaired_electrons": {"+3": 0, "+2": 1, "+1": 0, "-1": 0}}, "ground_state": {"method": "r²SCAN+rVV10", "program": "our DFT code", "energy_above_hull_meV_per_atom": 34, "magnetic_order": "none"}, "notes_on_the_results": {"notes": ["Aligned by the mean electrostatic potential, HSE06's valence-band top lies 0.29 eV below r²SCAN+rVV10's, and its conduction-band bottom 0.14 eV above r²SCAN+rVV10's, whose gap is 1.71 eV with the supercell's settings. These values leave out spin–orbit coupling, which narrows the ground state's gap by 0.51 eV. Unless it is said below, a deep level stays put while those edges move, so its depth changes by that edge's shift.", "The level (+1/−1) takes more than one electron at once (negative U), and there the charge 0 lies 0.73 eV higher with its hole self-trapped (and its self-interaction taken out).", "At a charge of −1, it has 1 Ga at 1.96 Å and 3 Bi at 2.26 to 2.59 Å, where S had 1 Ga at 2.30 Å and 3 Bi at 2.80 to 2.92 Å, and lies 0.3 Å off the site. At a charge of +1, it has 1 Ga at 1.95 Å and 3 Bi at 2.27 to 2.55 Å, where S had 1 Ga at 2.30 Å and 3 Bi at 2.80 to 2.92 Å, and lies 0.4 Å off the site, and one Bi atom has moved 0.8 Å towards the defect's site, and two S have formed a bond of 2.11 Å. At a charge of +2, with one unpaired electron and 65% of the atoms' spin on two S, it has 1 Ga at 1.95 Å and 3 Bi at 2.27 to 2.55 Å, where S had 1 Ga at 2.30 Å and 3 Bi at 2.80 to 2.92 Å, and lies 0.4 Å off the site, and one S atom has moved 0.8 Å towards the defect's site, and two S have formed a bond of 2.01 Å. At a charge of +3, it has 1 S at 1.58 Å, 1 Ga at 1.89 Å and 1 Bi at 2.63 Å, where S had 1 Ga at 2.30 Å and 3 Bi at 2.80 to 2.92 Å (of which 2 Bi are now 4.41 to 5.23 Å away), and lies 2.4 Å off the site, and one S atom has moved 1.0 Å off its site, and two S have formed a bond of 2.30 Å.", "These energies put the crystal 34 meV per atom above its competing phases of other formulas, so it is taken as level with them, which narrows the chemical potentials' range or fixes them.", "That near the valence-band top, and at so high a charge, (+3/+2) may not lie in the gap at all, given the error of the correction for the cell's size.", "These further numbers aren't settled. The distortion that traps the hole costs 0.42 eV, so that its light would peak at 1.57 eV.", "With the Fermi level at the valence-band top, the formation energy is 3.65 eV at a charge of 0. By these runs that charge is never stable.", "The level (+3/+2) lies inside r²SCAN's own valence band, and would leave the gap if it moved with that edge to HSE06's. The charge +2 is stable by only 0.12 eV, which is within this method's error, so it may not be stable at all. At a charge of +3 it has moved so far that it is really an interstitial beside a vacancy. Only the nearest neighbours are listed, so longer bonds may be left out."]}, "run_times": {"this_property": ["Our DFT code, r²SCAN single point, 2 runs (20 atoms): 16 s (24 k-points) and 53 s (90 k-points) on 4 vCPUs (AMD EPYC).", "Our DFT code, r²SCAN single point with band energies, 2 runs (20 atoms, 24 k-points): 20 s (bands at 36 k-points) and 21 s (bands at 50 k-points) on 16 vCPUs (AMD EPYC).", "Our DFT code, r²SCAN single point with band energies (20 atoms, 24 k-points, bands at 7 k-points): 23 s on 4 vCPUs (AMD EPYC).", "Our DFT code, HSE06 single point with band energies (20 atoms, 36 k-points, bands at 6 k-points): 2.6 min on 32 vCPUs (Intel Xeon).", "Our DFT code, r²SCAN single point with band energies (20 atoms, 54 k-points, bands at 4 k-points): 37 s on 4 vCPUs (Intel Xeon).", "Our DFT code, r²SCAN DFPT Γ-point phonons, permittivity and Born charges with their ground state (20 atoms, 36 k-points, further k-points of its own for the field's response): 2.5 min on 16 vCPUs (Intel Xeon).", "Our DFT code, r²SCAN DFPT Γ-point phonons with their ground state (20 atoms, 120 k-points): 8.0 min on 16 vCPUs (Intel Xeon).", "pydefect, finite-size charge corrections, 27 runs: 1 to 3 s each on 4 vCPUs, summing to 57 s.", "Its runs, timed or not, include those on the perfect crystal, and any on an element, but not those behind its hull of competing phases."]}}